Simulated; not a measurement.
{"formula": "LaPt2Ge", "space_group": "Pnma", "property": "plasma frequency and Fermi velocity", "method": {"name": "r²SCAN", "program": "The DFT code and BoltzTraP2 26.3.1", "known_error": "In our tests on 28 metals, its plasma frequencies missed the measured ones by 13% in the median and were mostly too high, most of all in the magnets Fe and FeSn, at 1.7 and 2.6 times the measured."}, "notes": ["BoltzTraP2 interpolated the bands from 777 irreducible k-points. The sums over the Fermi surface are at 300 K, without spin–orbit coupling. The plasma frequency is Drude's, unscreened. All electrons are taken to have one mean free path λ, which isn't calculated. Correlations that make electrons heavier are left out."], "caution": "The crystal's structure or ground state is in some doubt; see the notes after the results.", "values": {"plasma_frequency_eV": 2.17, "rms_fermi_velocity_1e5_m_per_s": 3.79, "resistivity_times_mean_free_path_1e-16_ohm_m2": 42.6, "lowest_plasma_frequency_eV": 1.87, "highest_plasma_frequency_eV": 2.51, "resistivity_times_mean_free_path_along_best_axis_1e-16_ohm_m2": 32.4, "resistivity_times_mean_free_path_along_worst_axis_1e-16_ohm_m2": 59.6}, "structure": {"cell": {"a": 7.679, "b": 6.952, "c": 5.987}, "sites": [["La", "4c", 0.0259, 0.25, 0.1531], ["Pt", "8d", 0.1795, 0.0514, 0.5806], ["Ge", "4c", 0.3719, 0.25, 0.85]], "relaxed_in": "r²SCAN", "starting_structure": "a calculated one from the Alexandria database"}, "ground_state": {"method": "r²SCAN", "program": "dft", "energy_above_hull_meV_per_atom": 37, "magnetic_order": "none"}, "notes_on_the_results": {"notes": ["The plasma frequency is 2.51 eV along b, 2.07 along a and 1.87 along c, with a root mean square of 2.17. On their own k-mesh, these sums have 0.25 states per eV and atom at the Fermi level.", "The resistivity times λ is 32.4 × 10⁻¹⁶ Ω m² along b, 43.9 along a and 59.6 along c, with a harmonic mean of 42.6.", "The remaining notes are on the crystal's structure and ground state.", "Another structure of this formula, one built by analogy with a form of LaRh₂Ge, in space group Cmcm, lies 25 meV per atom below the crystal."]}, "run_times": {"this_property": ["r²SCAN single point with band energies, 7 runs (16 atoms, 160 k-points): from 19 s (bands at 54 k-points) to 1.8 min (bands at 320 k-points) on 16 vCPUs (Intel Xeon), summing to 7.9 min.", "BoltzTraP2, band interpolation and Boltzmann transport, 4 runs (16 atoms): from 2 s (7 bands, 300 irreducible k-points) to 4 s (7 bands, 777 irreducible k-points) on 4 vCPUs (AMD EPYC), summing to 13 s.", "Together these used 2.1 vCPU-hours."]}}